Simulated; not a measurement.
{"title": "CBr₄(g) → CBr₃* + Br*, at two bonded surface atoms (bare In and bare P) on InP(111)A-2×2", "sort": "dissociative adsorption", "process": "epitaxy on InP from the vapour, or its doping, pretreatment or contamination", "equation": "CBr₄(g) → CBr₃* + Br*", "surface": "InP(111)A-2×2: one In vacancy in each 2×2 unit. It is clean. The site is two bonded surface atoms (In and P), which are bare. In the equation, * marks a group on the surface.", "molecules": ["carbon tetrabromide"], "series": [{"series": "dissociative adsorption, as the face changes (reaction: CBr₄(g) → CBr₃* + Br*; crystal: InP; cover of the other sites: none)", "what_changes": "the face", "here": "(111)A-2×2, at two bonded surface atoms (bare In and bare P)"}, {"series": "dissociative adsorption, as the crystal changes (reaction: CBr₄(g) → CBr₃* + Br*; face: (111)A-2×2; cover of the other sites: none; site: two bonded surface atoms)", "what_changes": "the crystal", "here": "InP, at two bonded surface atoms (bare In and bare P)"}, {"series": "dissociative adsorption, as the reaction changes (crystal: InP; face: (111)A-2×2; cover of the other sites: none; at two bonded surface atoms (bare In and bare P))", "what_changes": "the reaction", "here": "CBr₄(g) → CBr₃* + Br*"}], "method": {"slab": "The slab has 8 atomic layers, and was built at the bulk's r²SCAN+rVV10 lattice constants. Its lowest two layers are held, as is the underside's ending of H on three dangling bonds in four. The top's reconstruction and cover were chosen, and weren't tested against others. For this record DFT relaxed all but the 33 held atoms of the slab's 102 (In₄₅P₄₈H₉), in a periodic cell of 14.42 by 14.42 Å at 60° (1.80 nm²) that is 30 Å high.", "dft": "Plane-wave PAW DFT in our DFT code, with a cutoff of 510 eV (around which the plane waves fade out), a 2×2 mesh of k-points shifted from Γ by 0.5 and 0.5 of a step, Gaussian smearing of 0.02 eV and a dipole correction. Each gas is one molecule in a box, at the same cutoff. Structures were converged on r²SCAN+rVV10's own forces, to 0.03 eV/Å unless a doubt says otherwise, by our optimiser, in which a learned potential only chooses the next point. Each energy is then a single point with a search for lower electronic states, magnetic ones included. The values in HSE06-D3(BJ), rev-vdW-DF2 and RPBE are such single points on r²SCAN+rVV10's structures, and not those methods' own minima or saddles. RPBE has no dispersion term, so can put a state that dispersion binds, as it does a large adsorbed molecule, far too high.", "search": "Paths were searched with the potential PET-MAD (PET-MAD-S 1.6, learned from r²SCAN without spin), with D3(BJ) added. From 2 choices of reacting atoms it relaxed 282 poses with the bonds half made, tried to climb from 1 of them to saddles, and drove the bonds from 30 other starts, and found 15 paths, repeats included. The choices were of these sorts: CBr₃ goes to the In atom and Br to the P atom; CBr₃ goes to the P atom and Br to the In atom. One of the lowest paths was then tried in DFT. Each saddle has a negative curvature in DFT, and was followed down on both sides. A lower path, or another reaction altogether, may exist. Any barrier between the gas and the path's start wasn't searched for in DFT.", "zero_point_terms": "They are harmonic, from the vibrations of 11 atoms at and around the reacting bonds, with all the others held. Each is for r²SCAN+rVV10's own states, and needn't suit a method whose value is between others.", "warnings": "The optimiser's points go through the program's interface for dynamics, which can warn of a trajectory's energy whenever the search jumps to an unrelated structure. A real change of electronic state at a given structure shows against its single point, and is then listed as a doubt."}, "known_errors": ["This sort of step missed our check against measurements. Against 3 measured activation energies of hydrides' and HCl's sticking on Si(001) and Ge(001), with zero-point terms added and the lowest of our mechanisms for each, r²SCAN+rVV10 was off by 0.33 eV on average (98% of their mean size), and too low in each. On the same structures the error was 0.26 eV (77%) in HSE06-D3(BJ), 0.21 eV (62%) in rev-vdW-DF2, 0.19 eV (57%) in RPBE. An apparent activation energy of sticking is only a rough measure of the saddle's energy from the gas.", "In 94 random steps of this kind, a second search with two to four times the tries found a path more than 0.1 eV lower, or one with no barrier, in 6, where barriers averaged 1.0 eV. Six slower ones hadn't ended, and neither search can find a mechanism that wasn't among its routes.", "On our structures, mostly of non-metals, VASP's single points repeated 133 of r²SCAN+rVV10's barriers to 0.008 eV on average (1% of their mean size), and 159 reaction energies to 0.012 eV (1%). A finer k-mesh moved such values by under 0.01 eV on average (under 1%), and by 0.17 eV at most.", "Energies are electronic ones, extrapolated to no smearing, with no zero-point, thermal or entropy terms and no spin–orbit coupling. They hold for this slab and coverage, and the slab's size wasn't varied for this case."], "doubts": ["Some of these results are doubtful; see the notes after them."], "reacting_bonds": {"site_and_mechanism": "CBr₃ goes to the P atom and Br to the In atom", "bonds_to_form": ["C103–P13", "Br104–In4"], "bonds_to_break": ["C103–Br104"]}, "outcome": "Two saddles were found on the path.", "values": [{"quantity": "barrier", "definition": "The energy of saddle 1 less that of the path's start. It's the path's largest rise from a minimum to a later saddle. In RPBE, another of the path's saddles or minima gives a larger value, which is the one given.", "eV": {"r²SCAN+rVV10": 0.29, "HSE06-D3(BJ)": 0.62, "rev-vdW-DF2": 0.26, "RPBE": 0.28}, "agreement": "The slab's 3 methods with dispersion span 0.36 eV, or 124% of r²SCAN+rVV10's value.", "zero_point_term_to_add_eV": {"r²SCAN+rVV10": -0.03}}, {"quantity": "saddle's energy from the gas", "definition": "The energy of saddle 1 less that of the reactants apart. It's negative where the saddle lies below the gas's level. In RPBE, another of the path's saddles or minima gives a larger value, which is the one given.", "eV": {"r²SCAN+rVV10": -0.32, "HSE06-D3(BJ)": -0.11, "rev-vdW-DF2": -0.24, "RPBE": 0.51}, "agreement": "The slab's 3 methods with dispersion agree on the sign, and span 0.21 eV, or 66% of r²SCAN+rVV10's value. RPBE, without dispersion, has the opposite sign to r²SCAN+rVV10.", "zero_point_term_to_add_eV": {"r²SCAN+rVV10": -0.02}}, {"quantity": "reverse barrier", "definition": "The energy of saddle 1 less that of the path's end. It's the largest such rise on the way back from the path's end. In RPBE, another of the path's saddles or minima gives a larger value, which is the one given.", "eV": {"r²SCAN+rVV10": 1.03, "HSE06-D3(BJ)": 1.4, "rev-vdW-DF2": 0.9, "RPBE": 0.57}, "agreement": "The slab's 3 methods with dispersion span 0.50 eV, or 49% of r²SCAN+rVV10's value.", "zero_point_term_to_add_eV": {"r²SCAN+rVV10": -0.02}}, {"quantity": "largest rise", "definition": "Each method's own largest rise from one state to a later one, between the reactants and the products, among the states that it calculated. In r²SCAN+rVV10 it's from the path's start to saddle 1.", "eV": {"r²SCAN+rVV10": 0.29, "HSE06-D3(BJ)": 0.62, "rev-vdW-DF2": 0.26, "RPBE": 0.51}, "agreement": "The slab's 3 methods with dispersion span 0.36 eV, or 124% of r²SCAN+rVV10's value.", "zero_point_term_to_add_eV": {"r²SCAN+rVV10": -0.03}}, {"quantity": "adsorption energy", "definition": "The energy of the path's start less that of the reactants apart. It's negative where the gas binds, before it reacts. Only places near the reacting sites were searched.", "eV": {"r²SCAN+rVV10": -0.61, "HSE06-D3(BJ)": -0.73, "rev-vdW-DF2": -0.5, "RPBE": 0.23}, "agreement": "The slab's 3 methods with dispersion agree on the sign, and span 0.23 eV, or 38% of r²SCAN+rVV10's value. RPBE, without dispersion, has the opposite sign to r²SCAN+rVV10.", "zero_point_term_to_add_eV": {"r²SCAN+rVV10": 0.01}}, {"quantity": "reaction energy", "definition": "The energy of the path's end less that of the reactants apart. It's negative where the step releases energy. The product is the minimum in which this path ends, and may not be the lowest.", "eV": {"r²SCAN+rVV10": -1.35, "HSE06-D3(BJ)": -1.52, "rev-vdW-DF2": -1.13, "RPBE": -0.05}, "agreement": "The slab's 3 methods with dispersion agree on the sign, and span 0.39 eV, or 29% of r²SCAN+rVV10's value. RPBE, without dispersion, has the same sign as r²SCAN+rVV10.", "zero_point_term_to_add_eV": {"r²SCAN+rVV10": 0.0}}], "rate_constants": {"about": "log₁₀ of rates in s⁻¹ over one saddle at one site, by harmonic transition-state theory. Each takes its method's energies, and r²SCAN+rVV10's quantum vibrations of the atoms that the zero-point terms cover, with those under 50 cm⁻¹ raised to that. The spread is that of the methods with dispersion. It isn't the whole error, since tunnelling, other paths, anharmonic motion and the other atoms' entropy are left out. None is given where a barrier is too low for the theory, or from a molecule that the method binds by under 3kT. They haven't been checked against measurements, and aren't rates of growth or etching.", "tables": [{"of": "From the gas over saddle 1. It's for a free site and an ideal gas at 1 Torr, and holds while adsorbed molecules mostly desorb again. None is given where they would mostly fill the site. In RPBE another saddle or minimum gives a larger rise, so there the step is probably slower.", "rates": [{"celsius": 400, "log10_per_second": {"r²SCAN+rVV10": 3.6, "HSE06-D3(BJ)": 2.1, "rev-vdW-DF2": 3.0, "RPBE": -2.3}, "spread_in_decades": 1.5}, {"celsius": 550, "log10_per_second": {"r²SCAN+rVV10": 3.3, "HSE06-D3(BJ)": 2.1, "rev-vdW-DF2": 2.8, "RPBE": -1.5}, "spread_in_decades": 1.2}, {"celsius": 700, "log10_per_second": {"r²SCAN+rVV10": 3.2, "HSE06-D3(BJ)": 2.1, "rev-vdW-DF2": 2.8, "RPBE": -0.9}, "spread_in_decades": 1.1}]}, {"of": "From the path's start over saddle 1. The molecule can desorb instead, so this doesn't rank gases by how readily they react. In RPBE another saddle or minimum gives a larger rise, so there the step is probably slower.", "rates": [{"celsius": 400, "log10_per_second": {"r²SCAN+rVV10": 11.1, "HSE06-D3(BJ)": 8.6, "rev-vdW-DF2": 11.2, "RPBE": null}, "spread_in_decades": 2.6}, {"celsius": 550, "log10_per_second": {"r²SCAN+rVV10": 11.4, "HSE06-D3(BJ)": 9.4, "rev-vdW-DF2": 11.6, "RPBE": null}, "spread_in_decades": 2.2}, {"celsius": 700, "log10_per_second": {"r²SCAN+rVV10": 11.7, "HSE06-D3(BJ)": 10.0, "rev-vdW-DF2": 11.8, "RPBE": null}, "spread_in_decades": 1.8}]}, {"of": "Backwards from the path's end over saddle 1. In RPBE another saddle or minimum gives a larger rise, so there the step is probably slower.", "rates": [{"celsius": 400, "log10_per_second": {"r²SCAN+rVV10": 5.2, "HSE06-D3(BJ)": 2.4, "rev-vdW-DF2": 6.2, "RPBE": 9.0}, "spread_in_decades": 3.8}, {"celsius": 550, "log10_per_second": {"r²SCAN+rVV10": 6.6, "HSE06-D3(BJ)": 4.3, "rev-vdW-DF2": 7.4, "RPBE": 9.7}, "spread_in_decades": 3.1}, {"celsius": 700, "log10_per_second": {"r²SCAN+rVV10": 7.5, "HSE06-D3(BJ)": 5.6, "rev-vdW-DF2": 8.2, "RPBE": 10.2}, "spread_in_decades": 2.6}]}]}, "notes": ["Where two minima follow each other on the path, the saddle between them wasn't located. They can differ in conformation or in bonding."], "states": {"about": "All of these are r²SCAN+rVV10's, unless a key names another method. An atom's number is its place in the cell, and a bonded neighbour is any atom within about 1.3 times the sum of the covalent radii, which at a saddle can be a mere contact. Energies count from the surface before the step, with any arriving gas far away. An imaginary wavenumber is from DFT's curvature along a direction that the optimiser's model gave, so its size is a lower limit. Atoms' moments are Hirshfeld's. A slab's gap and edges are those of the whole thin slab at its k-points, surface states and underside included, so they aren't the material's own. Those points omit Γ, so they can overstate even the slab's gap, and serve only to compare states. Where a molecule has no bound empty level, its LUMO is a state of its box. The dipole is the whole cell's, and is positive where its positive end is on top.", "in_order": [{"state": "the surface before the step", "is": "a minimum", "bonded_neighbours_Å": {"In4": "P13 2.50, P17 2.50, P14 2.59", "P13": "In3 2.50, In4 2.50, In25 2.60"}, "bader_charges_e": {"In4": 0.82, "P13": -0.75}, "gap_eV": {"r²SCAN+rVV10": 1.49, "HSE06-D3(BJ)": 1.88}, "band_edges_from_the_vacuum_eV": {"r²SCAN+rVV10": {"highest_filled": -4.51, "lowest_empty": -3.02}, "HSE06-D3(BJ)": {"highest_filled": -4.69, "lowest_empty": -2.81}}, "dipole_e_Å": 0.15}, {"state": "the arriving gas", "is": "a molecule of CBr₄", "lengths_Å": {"C103–Br104": 1.94}, "bonded_neighbours_Å": {"C103": "Br104 1.94, Br105 1.94, Br107 1.94, Br106 1.94", "Br104": "C103 1.94"}, "bader_charges_e": {"C103": -0.02, "Br104": 0.01}, "homo_lumo_gap_eV": {"r²SCAN+rVV10": 3.76, "HSE06-D3(BJ)": 4.81}}, {"state": "the path's start", "is": "a minimum", "energy_eV": -0.61, "lengths_Å": {"C103–P13": 4.2, "Br104–In4": 3.18, "C103–Br104": 1.97}, "bonded_neighbours_Å": {"In4": "P13 2.50, P17 2.51, P14 2.60, Br104 3.18", "P13": "In3 2.50, In4 2.50, In25 2.56", "C103": "Br107 1.93, Br106 1.93, Br104 1.97, Br105 1.97", "Br104": "C103 1.97, In4 3.18"}, "bader_charges_e": {"In4": 0.86, "P13": -0.75, "C103": -0.03, "Br104": -0.03, "sum over the atoms from the gas": -0.05}, "gap_eV": {"r²SCAN+rVV10": 0.58, "HSE06-D3(BJ)": 1.24}, "dipole_e_Å": 0.34}, {"state": "saddle 1", "is": "a saddle", "energy_eV": -0.32, "lengths_Å": {"C103–P13": 4.11, "Br104–In4": 2.76, "C103–Br104": 2.4}, "angles_deg": {"Br104–C103–P13": 71, "C103–Br104–In4": 109}, "imaginary_wavenumber_per_cm": 133, "bonded_neighbours_Å": {"In4": "P13 2.52, P17 2.54, P14 2.61, Br104 2.76", "P13": "In3 2.49, In4 2.52, In25 2.54", "C103": "Br107 1.90, Br106 1.90, Br105 1.95, Br104 2.40", "Br104": "C103 2.40, In4 2.76"}, "bader_charges_e": {"In4": 0.94, "P13": -0.74, "C103": -0.03, "Br104": -0.34, "sum over the atoms from the gas": -0.35}, "moments_muB": {"cell": 0.0, "C103": 0.23, "Br104": 0.12}, "gap_eV": {"r²SCAN+rVV10": 0.01, "HSE06-D3(BJ)": 0.02}, "dipole_e_Å": -0.16, "other_bonds_since_the_reactants": "In3–Br105 formed"}, {"state": "intermediate 1", "is": "a minimum", "energy_eV": -0.62, "lengths_Å": {"C103–P13": 4.18, "Br104–In4": 2.56, "C103–Br104": 3.51}, "other_bonds_since_the_reactants": "In3–Br105 formed"}, {"state": "intermediate 2", "is": "a minimum", "energy_eV": -0.72, "lengths_Å": {"C103–P13": 3.87, "Br104–In4": 2.56, "C103–Br104": 4.79}, "bonded_neighbours_Å": {"In4": "Br104 2.56, P13 2.56, P17 2.56, P14 2.61", "P13": "In3 2.49, In25 2.53, In4 2.56", "C103": "Br106 1.85, Br105 1.89, Br107 1.89", "Br104": "In4 2.56"}, "bader_charges_e": {"In4": 1.03, "P13": -0.74, "C103": -0.1, "Br104": -0.63, "sum over the atoms from the gas": -0.59}, "moments_muB": {"cell": 0.0, "C103": -0.58, "P13": 0.15, "Br106": -0.15, "P17": 0.14}, "gap_eV": {"r²SCAN+rVV10": 0.02, "HSE06-D3(BJ)": 0.08}, "dipole_e_Å": -0.33, "other_bonds_since_the_reactants": "In3–Br105 formed"}, {"state": "saddle 2", "is": "a saddle", "energy_eV": -0.51, "lengths_Å": {"C103–P13": 2.88, "Br104–In4": 2.55, "C103–Br104": 4.38}, "angles_deg": {"Br104–C103–P13": 69, "C103–Br104–In4": 72}, "imaginary_wavenumber_per_cm": 128, "bonded_neighbours_Å": {"In4": "Br104 2.55, P17 2.57, P13 2.59, P14 2.60", "P13": "In3 2.50, In25 2.57, In4 2.59", "C103": "Br106 1.89, Br107 1.96, Br105 1.96", "Br104": "In4 2.55"}, "bader_charges_e": {"In4": 1.04, "P13": -0.67, "C103": -0.07, "Br104": -0.61, "sum over the atoms from the gas": -0.78}, "moments_muB": {"cell": 0.0, "C103": -0.37, "P17": 0.13}, "gap_eV": {"r²SCAN+rVV10": 0.03, "HSE06-D3(BJ)": 0.12}, "dipole_e_Å": -0.52, "other_bonds_since_the_reactants": "In3–Br105 and In8–Br107 formed"}, {"state": "the path's end", "is": "a minimum", "energy_eV": -1.35, "lengths_Å": {"C103–P13": 1.9, "Br104–In4": 2.57, "C103–Br104": 4.26}, "bonded_neighbours_Å": {"In4": "P17 2.51, P14 2.58, P13 2.66, Br104 2.57", "P13": "C103 1.90, In3 2.55, In4 2.66, In25 2.85", "C103": "P13 1.90, Br106 1.94, Br107 1.97, Br105 2.02", "Br104": "In4 2.57"}, "bader_charges_e": {"In4": 1.06, "P13": -0.14, "C103": -0.4, "Br104": -0.6, "sum over the atoms from the gas": -1.2}, "gap_eV": {"r²SCAN+rVV10": 0.96, "HSE06-D3(BJ)": 1.51}, "dipole_e_Å": -0.44}]}, "structures": {"about": "Positions in Å of the reacting groups and the atoms that hold them, with the vacuum along +z. The slab is periodic in its plane, so two bonded atoms may be printed a cell apart. The minima and saddles are r²SCAN+rVV10's.", "the path's start": "In3 13.10 2.21 17.77; In4 9.81 4.13 17.82; In8 13.13 -2.25 17.79; P13 10.65 1.78 17.63; P14 7.21 4.15 17.62; P17 10.66 6.48 17.72; In25 10.79 2.05 15.09; C103 10.99 2.95 21.65; Br104 9.40 3.89 20.97; Br105 12.57 3.62 20.69; Br106 11.17 3.34 23.54; Br107 10.80 1.06 21.35", "saddle 1": "In3 13.09 2.22 17.83; In4 9.77 4.11 18.06; In8 13.13 -2.25 17.80; P13 10.65 1.78 17.62; P14 7.20 4.15 17.61; P17 10.66 6.46 17.72; In25 10.79 2.08 15.10; C103 11.15 2.41 21.65; Br104 9.54 3.97 20.81; Br105 12.87 2.96 20.90; Br106 11.10 2.65 23.54; Br107 10.63 0.68 21.08", "saddle 2": "In3 13.25 2.30 17.93; In4 9.68 4.18 18.38; In8 13.09 -2.16 17.84; P13 10.79 1.92 17.76; P14 7.20 4.18 17.59; P17 10.69 6.43 17.70; In25 10.78 2.02 15.19; C103 11.40 0.70 20.29; Br104 9.33 4.51 20.89; Br105 12.52 2.20 20.85; Br106 9.68 0.71 21.07; Br107 12.35 -0.96 20.73", "the path's end": "In3 13.43 2.38 17.93; In4 9.59 4.67 18.40; In8 13.13 -2.20 17.76; P13 10.87 2.38 17.97; P14 7.20 4.22 17.55; P17 10.77 6.76 17.65; In25 10.72 1.96 15.16; C103 10.81 1.76 19.77; Br104 8.82 5.39 20.74; Br105 11.88 3.13 20.81; Br106 9.02 1.70 20.50; Br107 11.69 0.06 20.26"}, "notes_on_the_results": {"doubts": ["The total spin changes between saddle 1 and intermediate 1. The crossing between the spin states wasn't calculated, and may lie higher or slow the step.", "The total spin changes between intermediate 1 and intermediate 2. The crossing between the spin states wasn't calculated, and may lie higher or slow the step."]}, "run_times": ["relaxations with the learned potential PET-MAD and D3(BJ) (102 atoms): 43 s on 8 vCPUs (AMD EPYC).", "search for the step's paths with the learned potential PET-MAD and D3(BJ), 2 runs (107 atoms): 3,031 to 5,958 s each on 16 vCPUs (AMD EPYC).", "r²SCAN+rVV10 relaxation in our DFT code, with the learned potential PET-MAD choosing the steps, 6 runs (102 to 107 atoms): 49 to 272 s each on 16 vCPUs (AMD EPYC, Intel Xeon).", "r²SCAN+rVV10 single point in our DFT code, with a search for lower electronic states, 13 runs (102 to 107 atoms): 159 to 2,234 s each on 16 vCPUs (AMD EPYC, Intel Xeon, Intel Xeon Platinum 8488C).", "r²SCAN+rVV10 relaxation of a molecule in our DFT code, with the learned potential PET-MAD choosing the steps (5 atoms): 15 s on 8 vCPUs (AMD EPYC).", "r²SCAN+rVV10 single point of a molecule in our DFT code, with a search for lower electronic states (5 atoms): 13 s on 8 vCPUs (AMD EPYC).", "r²SCAN+rVV10 search for saddles and their ends in our DFT code, with the learned potential PET-MAD choosing the steps, 2 runs (107 atoms): 2,305 to 6,493 s each on 16 vCPUs (AMD EPYC).", "search for the lowest product with the learned potential PET-MAD and D3(BJ) (107 atoms): 307 s on 16 vCPUs (AMD EPYC).", "rev-vdW-DF2 single point of a molecule in our DFT code, with a search for lower electronic states (5 atoms): 54 s on 8 vCPUs (Intel Xeon).", "RPBE single point of a molecule in our DFT code, with a search for lower electronic states (5 atoms): 26 s on 8 vCPUs (Intel Xeon).", "HSE06-D3(BJ) single point of a molecule in our DFT code, with a search for lower electronic states (5 atoms): 25 s on 8 vCPUs (AMD EPYC 9755).", "rev-vdW-DF2 single point in our DFT code, with a search for lower electronic states, 3 runs (102 to 107 atoms): 98 to 697 s each on 16 vCPUs (AMD EPYC, Intel Xeon).", "RPBE single point in our DFT code, with a search for lower electronic states, 3 runs (102 to 107 atoms): 91 to 645 s each on 16 vCPUs (AMD EPYC, Intel Xeon, Intel Xeon 6975P-C).", "HSE06-D3(BJ) single point in our DFT code, with a search for lower electronic states (102 atoms): 28 s on one H200.", "HSE06-D3(BJ) single point in our DFT code, with a search for lower electronic states, 2 runs (107 atoms): 31 to 32 s each on one H100.", "r²SCAN+rVV10 force constants by finite differences in our DFT code, 5 runs (102 to 107 atoms): 668 to 3,177 s each on 16 vCPUs (AMD EPYC, AMD EPYC 9755, Intel Xeon, Intel Xeon 6975P-C).", "r²SCAN+rVV10 force constants by finite differences in our DFT code (5 atoms): 112 s on 8 vCPUs (AMD EPYC 9755).", "r²SCAN+rVV10 search for saddles and their ends in our DFT code, with the learned potential PET-MAD choosing the steps (107 atoms): 7,685 s on 32 vCPUs (Intel Xeon).", "r²SCAN+rVV10 single point in our DFT code, with a search for lower electronic states, 6 runs (107 atoms): 200 to 1,053 s each on 32 vCPUs (AMD EPYC, Intel Xeon).", "rev-vdW-DF2 single points on 5 structures in our DFT code, with a search for lower electronic states (107 atoms): 1,278 s on 32 vCPUs (AMD EPYC).", "RPBE single points on 5 structures in our DFT code, with a search for lower electronic states (107 atoms): 2,263 s on 32 vCPUs (Intel Xeon).", "HSE06-D3(BJ) single points on 5 structures in our DFT code, with a search for lower electronic states (107 atoms): 287 s on one H100.", "r²SCAN+rVV10 force constants by finite differences in our DFT code, 3 runs (107 atoms): 2,630 to 4,249 s each on 32 vCPUs (Intel Xeon)."]}